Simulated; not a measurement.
{"formula": "CuAu3GaAl", "space_group": "P2_1/m", "property": "optical response and colour of a metal", "method": {"name": "r²SCAN", "program": "dft", "known_error": "In our tests on 21 metals, its reflectance near 633 nm missed the measured one by 4 percentage points in the median, but by 19 to 28 in copper, TiN and AuAl₂, and in an earlier test by 38 in VN."}, "notes": ["The spectrum is that of independent particles, without local fields or spin–orbit coupling. The free electrons' damping isn't calculated, but taken as 0.1 eV. The transitions between bands are smeared by 0.1 eV, and their lifetimes, which would smooth peaks and dips, are left out.", "A reflectance is a flat surface's at normal incidence, and the colour is that of its mirror reflection in daylight. They and ε are means over polarisations. The film is free-standing and has that mean ε, and the sunlight is AM1.5G. The sphere is far smaller than the wavelength, and a value for a range is a mean over photon energy.", "r²SCAN puts the filled d bands of Au too high, so any transitions from them begin too low, in a true metal by some tenths of an eV.", "The lowest plasmon is taken as the first energy at which ε₁ rises through zero with an ε₂ under 2, or under 5 if that zero is sharp. The strongest peak of energy loss can lie far higher. Over 8 eV ε₁ often grazes zero, so the plasmon can be many eV wide, and another zero could have counted. Its energy hasn't been tested against measurement."], "structure": {"cell": {"a": 6.578, "b": 3.597, "c": 8.59, "beta": 107.82}, "sites": [["Cu", "2e", 0.014, 0.25, 0.1092], ["Au", "2e", 0.3153, 0.25, 0.9194], ["Au", "2e", 0.3363, 0.25, 0.3961], ["Au", "2e", 0.7479, 0.25, 0.3537], ["Ga", "2e", 0.676, 0.25, 0.8411], ["Al", "2e", 0.9754, 0.25, 0.6547]], "relaxed_in": "r²SCAN", "starting_structure": "a calculated one from the Alexandria database"}, "values": {"unscreened_plasma_energy_of_free_electrons_eV": 5.98, "least_unscreened_plasma_energy_over_polarisations_eV": 5.49, "polarisation_of_plasmon_and_onset": "in the direction in which the crystal conducts best", "lowest_plasmon_eV": 11.76, "interband_onset_eV": null, "reflectance_percent": {"450 nm": 66, "550 nm": 70, "633 nm": 74, "650 nm": 74}, "permittivity_at_633_nm": {"ε1": -19, "ε2": 21}, "interband_ε2": {"0.5 eV": 115, "0.75 eV": 83, "1 eV": 52, "1.25 eV": 38, "1.5 eV": 31, "2 eV": 19, "3 eV": 10, "5 eV": 4.8}, "plasmonic_quality_−ε1/ε2_at_633_nm": 0.9, "colour_CIELAB": {"L*": 87, "a*": 1, "b*": 4, "C*": 4}, "sunlight_absorbed_by_an_opaque_piece_percent": 26, "daylight_through_a_10_nm_film_percent": 21, "width_of_hyperbolic_range_eV": 0.0, "absorption_of_a_small_sphere_in_water_um2_per_um3": {"400 to 700 nm": 14, "700 to 1350 nm": 2.9}, "mean_interband_ε2_from_800_to_2500_nm": 60}, "ground_state": {"method": "r²SCAN", "program": "dft", "energy_above_hull_meV_per_atom": 59, "magnetic_order": "none"}, "notes_on_the_results": {"notes": ["The free electrons' plasma energy is 5.98 eV (6.3 at 24° from a, 6.2 along b and 5.5 at 42° from c). The plasmon is given for light polarised in the direction in which the crystal conducts best. With the transitions between bands, the lowest plasmon lies at 11.76 eV, where that polarisation's ε₁ rises through zero and ε₂, with the free electrons' part, is 1.9.", "For light polarised in the direction in which the crystal conducts best, the ε₂ of the transitions between bands is already over 1 at 0.3 eV, the lowest energy that is looked at, so no onset is given. A clear window, in which it stays under 1 just above the plasmon, is looked for only where the plasmon lies under 5 eV.", "At 633 nm, depending on the polarisation, the reflectance runs from 70 to 77%, a contrast of 8 points by the unrounded values.", "The absorption of a small sphere of it in water has no strong, clear peak between 0.5 and 5 eV, but rises to 104 μm² per μm³ by 5 eV. The sphere's plasmon needs ε₁ near −3.5 and a small ε₂."]}, "run_times": {"this_property": ["r²SCAN single point with independent-particle optics (12 atoms, 300 k-points, 150-point k-mesh for the optics, 153 bands, k·p interpolation between the k-points): 46 s on 16 vCPUs (AMD EPYC)."]}}